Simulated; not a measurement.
{"formula": "Li4AgGe", "space_group": "Cmcm", "property": "relaxed structure and formation energy", "method": {"name": "r²SCAN", "program": "dft", "known_error": "On alloys and other crystals with few anions or none in our tests, it missed measured formation enthalpies by 0.05 eV per atom and volumes by 1.5% on average. Its competing phases and elements may have used any of our builds. Put on one zero, their energies agreed within 0.13 meV per atom in nine of ten, but about one magnetic run in fifty ended in another state."}, "notes": ["A learned potential took the relaxation's first steps, and DFT finished it. No distortion of lower symmetry was looked for, except any that an order of spins or orbitals brings, so the crystal may be unstable against one.", "The hull is built from a list of measured and predicted phases of these elements, in the same method. Most of those were relaxed by a learned potential and then loosely by DFT, which in a few left the potential's cell as it was.", "In our tests the cohesive energies of 22 transition metals missed by 0.4 eV per atom on average, and a compound carries its elements' errors in proportion.", "The states at the Fermi level are averaged over about 0.1 eV.", "A label such as Li1 counts that element's sites, in the structure's order.", "The formation energy is relative to bcc Li, fcc Ag and diamond Ge.", "Our list of phases has no other structure of this formula, so none was compared."], "values": {"formation_energy_eV_per_atom": -0.278, "energy_above_hull_meV_per_atom": 31, "cohesive_energy_eV_per_atom": 2.45, "band_gap_eV": 0.0, "states_at_fermi_level_per_eV_per_atom": 0.3, "unenhanced_sommerfeld_coefficient_mJ_per_K2_per_mol_of_atoms": 0.71, "density_g_per_cm3": 3.86, "volume_Å3_per_atom": 14.94, "magnetic_order": "none", "dimensions_of_bonding": 3, "is_polar": false, "nearest_neighbours_Å": {"Li–Li": 2.46, "Ag–Ge": 2.66}, "neighbours": {"Li1": "5 Li at 2.46 to 2.85 Å, 3 Ag (1 at 2.82 and 2 at 2.89 Å) and 3 Ge (2 at 2.88 and 1 at 2.89 Å)", "Li2": "5 Li at 2.52 to 2.70 Å, 3 Ge (1 at 2.80 and 2 at 2.83 Å) and 3 Ag at 2.94 Å", "Ag": "2 Ge at 2.66 Å and 12 Li (2 at 2.82, 4 at 2.89 and 6 at 2.94 Å)", "Ge": "2 Ag at 2.66 Å and 12 Li at 2.80 to 2.89 Å"}, "lowest_mixture_of_other_formulas": [{"formula": "Li3Ge", "space_group": "R-3m", "share_of_atoms": 0.667, "formation_energy_eV_per_atom": -0.378, "structure_is_from": "our own calculations"}, {"formula": "LiAg", "space_group": "I4_1/amd", "share_of_atoms": 0.333, "formation_energy_eV_per_atom": -0.17, "structure_is_from": "Alexandria"}], "energy_above_that_mixture_meV_per_atom": 31}, "structure": {"cell": {"a": 5.301, "b": 15.18, "c": 4.455}, "sites": [["Li", "8g", 0.2316, 0.0418, 0.25], ["Li", "8g", 0.2451, 0.2079, 0.25], ["Ag", "4c", 0, 0.3816, 0.25], ["Ge", "4c", 0, 0.8697, 0.25]], "relaxed_in": "r²SCAN", "before_relaxation": {"source": "a calculated one from the Alexandria database", "space_group": "Cmcm", "cell": {"a": 5.357, "b": 15.342, "c": 4.459}, "sites": [["Li", "8g", 0.2332, 0.0419, 0.25], ["Li", "8g", 0.2453, 0.2079, 0.25], ["Ag", "4c", 0, 0.3822, 0.25], ["Ge", "4c", 0, 0.8691, 0.25]]}}, "notes_on_the_results": {"notes": ["The relaxed crystal is itself among the listed phases, one from Alexandria.", "No moments survive from a start with parallel spins."]}, "run_times": {"relaxation_and_ground_state": ["The learned potential PET-MAD, first guess at the structure, which DFT may not use (12 atoms): 11 s on 4 vCPUs (AMD EPYC).", "r²SCAN single point, 4 runs (12 atoms): from 13 s (200 k-points, light settings) to 23 s (200 k-points, spin-polarised, light settings) on 4 vCPUs (Intel Xeon), summing to 80 s.", "r²SCAN relaxation, 2 runs (12 atoms): 11 s (224 k-points, 6 steps) and 15 s (480 k-points, 5 steps) on 16 vCPUs (Intel Xeon).", "r²SCAN single point with band energies (12 atoms, 280 k-points, bands at 220 k-points): 10 s on 16 vCPUs (Intel Xeon).", "Together these used 16 vCPU-minutes."]}}